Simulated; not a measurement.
{"series": "Core levels after adsorption of iPrOH on amorphous SiO₂", "what_changes": "how the surface is ended", "about": "These values are gathered from the members' own records, and the series may have further members that aren't given here. A pair of members is compared in the methods that have both. The methods disagree on it if two put it in opposite orders, each by more than any stated margin, and it's otherwise too close to tell if one is within that margin. Signs are counted likewise. A percentage is null where the mean size is within the margin. Agreement between methods doesn't show that they're right.", "quantities": [{"quantity": "O 1s binding energy from the clean face's vacuum level, in eV", "methods_and_checks": ["Plane-wave PAW DFT in VASP 6.6.1, as the difference of total energies with and without a core hole, corrected on a surface for the hole's periodic images. Each functional takes the same structure, which r²SCAN+rVV10 in our DFT code relaxed, mostly from a learned potential's proposal. Each element's binding energies are tied to one measured line, so the functionals' agreement on their size shows little, and it's their changes between members that test them. The runs have a frozen core, and on our test molecules r²SCAN's 2p shifts of Al, Si, P and S were on average 6 to 7% larger than all-electron PySCF's, by up to 0.6 eV, and some metals' were off by as large a share or more. A small shift whose initial- and final-state parts nearly cancel can be off by a larger one. A member with unlike atoms of an element gives the sort that its note names. Unless the quantity names an element, that atom can be of another element from one member to the next, as the one that binds comes first. Outside metals each face has its own zero, its vacuum level, so a change of binding energy between faces includes that of their potentials, and spectra wouldn't show it as it stands. Members can differ in their site and coverage, and their own records have the known errors."], "members": [{"member": "amorphous SiO₂ with 4.1 OH per nm²", "note": "1s of O in iPrOH (which has no bond to the surface), bonded to H and C; its sort is unchecked against measurements", "r²SCAN": 538.3, "HSE06": 538.29, "PBEsol": 538.32}, {"member": "dried amorphous SiO₂, with strained, exposed Si and 1.4 free OH per nm²", "note": "1s of O in iPrOH, bonded to H and C, and to Si of the surface; its sort is unchecked against measurements", "r²SCAN": 541.05, "HSE06": 541.07, "PBEsol": 541.02}], "agreement": {"margin": 0.1, "all methods": {"on_each_member's_sign": {"agree": 2, "disagree": 0}, "on_each_pair's_order": {"agree": 1, "disagree": 0}}, "HSE06 against r²SCAN": {"on_each_member's_sign": {"agree": 2, "disagree": 0}, "on_each_pair's_order": {"agree": 1, "disagree": 0}, "mean_difference": 0.005, "mean_absolute_difference_as_percent_of_the_mean_size": 0.0, "mean_absolute_difference_in_changes_between_members_as_percent_of_their_mean_size": 1.1}, "PBEsol against r²SCAN": {"on_each_member's_sign": {"agree": 2, "disagree": 0}, "on_each_pair's_order": {"agree": 1, "disagree": 0}, "mean_difference": -0.005, "mean_absolute_difference_as_percent_of_the_mean_size": 0.0, "mean_absolute_difference_in_changes_between_members_as_percent_of_their_mean_size": 1.8}}}, {"quantity": "shift from free iPrOH's O bonded to H and C, in eV", "methods_and_checks": ["Plane-wave PAW DFT in VASP 6.6.1, as the difference of total energies with and without a core hole, corrected on a surface for the hole's periodic images. Each functional takes the same structure, which r²SCAN+rVV10 in our DFT code relaxed, mostly from a learned potential's proposal. Each element's binding energies are tied to one measured line, so the functionals' agreement on their size shows little, and it's their changes between members that test them. The runs have a frozen core, and on our test molecules r²SCAN's 2p shifts of Al, Si, P and S were on average 6 to 7% larger than all-electron PySCF's, by up to 0.6 eV, and some metals' were off by as large a share or more. A small shift whose initial- and final-state parts nearly cancel can be off by a larger one. A member with unlike atoms of an element gives the sort that its note names. Unless the quantity names an element, that atom can be of another element from one member to the next, as the one that binds comes first. Outside metals each face has its own zero, its vacuum level, so a change of binding energy between faces includes that of their potentials, and spectra wouldn't show it as it stands. Members can differ in their site and coverage, and their own records have the known errors."], "members": [{"member": "amorphous SiO₂ with 4.1 OH per nm²", "note": "1s of O in iPrOH (which has no bond to the surface), bonded to H and C; counted from free iPrOH's O bonded to H and C; its sort is unchecked against measurements", "r²SCAN": -0.2, "HSE06": -0.21, "PBEsol": -0.25}, {"member": "dried amorphous SiO₂, with strained, exposed Si and 1.4 free OH per nm²", "note": "1s of O in iPrOH, bonded to H and C, and to Si of the surface; counted from free iPrOH's O bonded to H and C; its sort is unchecked against measurements", "r²SCAN": 2.56, "HSE06": 2.58, "PBEsol": 2.45}], "agreement": {"margin": 0.1, "all methods": {"on_each_member's_sign": {"agree": 2, "disagree": 0}, "on_each_pair's_order": {"agree": 1, "disagree": 0}}, "HSE06 against r²SCAN": {"on_each_member's_sign": {"agree": 2, "disagree": 0}, "on_each_pair's_order": {"agree": 1, "disagree": 0}, "mean_difference": 0.005, "mean_absolute_difference_as_percent_of_the_mean_size": 1.1, "mean_absolute_difference_in_changes_between_members_as_percent_of_their_mean_size": 1.1}, "PBEsol against r²SCAN": {"on_each_member's_sign": {"agree": 2, "disagree": 0}, "on_each_pair's_order": {"agree": 1, "disagree": 0}, "mean_difference": -0.08, "mean_absolute_difference_as_percent_of_the_mean_size": 5.8, "mean_absolute_difference_in_changes_between_members_as_percent_of_their_mean_size": 2.2}}}, {"quantity": "C 1s binding energy from the clean face's vacuum level, in eV", "methods_and_checks": ["Plane-wave PAW DFT in VASP 6.6.1, as the difference of total energies with and without a core hole, corrected on a surface for the hole's periodic images. Each functional takes the same structure, which r²SCAN+rVV10 in our DFT code relaxed, mostly from a learned potential's proposal. Each element's binding energies are tied to one measured line, so the functionals' agreement on their size shows little, and it's their changes between members that test them. The runs have a frozen core, and on our test molecules r²SCAN's 2p shifts of Al, Si, P and S were on average 6 to 7% larger than all-electron PySCF's, by up to 0.6 eV, and some metals' were off by as large a share or more. A small shift whose initial- and final-state parts nearly cancel can be off by a larger one. A member with unlike atoms of an element gives the sort that its note names. Unless the quantity names an element, that atom can be of another element from one member to the next, as the one that binds comes first. Outside metals each face has its own zero, its vacuum level, so a change of binding energy between faces includes that of their potentials, and spectra wouldn't show it as it stands. Members can differ in their site and coverage, and their own records have the known errors."], "members": [{"member": "amorphous SiO₂ with 4.1 OH per nm²", "note": "1s of C in iPrOH (which has no bond to the surface), bonded to H, O and 2 C; its sort is unchecked against measurements", "r²SCAN": 292.06, "HSE06": 292.11, "PBEsol": 292.05}, {"member": "dried amorphous SiO₂, with strained, exposed Si and 1.4 free OH per nm²", "note": "1s of C in iPrOH, bonded to H, O and 2 C; its sort is unchecked against measurements", "r²SCAN": 293.63, "HSE06": 293.75, "PBEsol": 293.58}], "agreement": {"margin": 0.1, "all methods": {"on_each_member's_sign": {"agree": 2, "disagree": 0}, "on_each_pair's_order": {"agree": 1, "disagree": 0}}, "HSE06 against r²SCAN": {"on_each_member's_sign": {"agree": 2, "disagree": 0}, "on_each_pair's_order": {"agree": 1, "disagree": 0}, "mean_difference": 0.085, "mean_absolute_difference_as_percent_of_the_mean_size": 0.0, "mean_absolute_difference_in_changes_between_members_as_percent_of_their_mean_size": 4.5}, "PBEsol against r²SCAN": {"on_each_member's_sign": {"agree": 2, "disagree": 0}, "on_each_pair's_order": {"agree": 1, "disagree": 0}, "mean_difference": -0.03, "mean_absolute_difference_as_percent_of_the_mean_size": 0.0, "mean_absolute_difference_in_changes_between_members_as_percent_of_their_mean_size": 2.5}}}, {"quantity": "shift from free iPrOH's C bonded to H, O and 2 C, in eV", "methods_and_checks": ["Plane-wave PAW DFT in VASP 6.6.1, as the difference of total energies with and without a core hole, corrected on a surface for the hole's periodic images. Each functional takes the same structure, which r²SCAN+rVV10 in our DFT code relaxed, mostly from a learned potential's proposal. Each element's binding energies are tied to one measured line, so the functionals' agreement on their size shows little, and it's their changes between members that test them. The runs have a frozen core, and on our test molecules r²SCAN's 2p shifts of Al, Si, P and S were on average 6 to 7% larger than all-electron PySCF's, by up to 0.6 eV, and some metals' were off by as large a share or more. A small shift whose initial- and final-state parts nearly cancel can be off by a larger one. A member with unlike atoms of an element gives the sort that its note names. Unless the quantity names an element, that atom can be of another element from one member to the next, as the one that binds comes first. Outside metals each face has its own zero, its vacuum level, so a change of binding energy between faces includes that of their potentials, and spectra wouldn't show it as it stands. Members can differ in their site and coverage, and their own records have the known errors."], "members": [{"member": "amorphous SiO₂ with 4.1 OH per nm²", "note": "1s of C in iPrOH (which has no bond to the surface), bonded to H, O and 2 C; counted from free iPrOH's C bonded to H, O and 2 C; its sort is unchecked against measurements", "r²SCAN": -0.19, "HSE06": -0.19, "PBEsol": -0.26}, {"member": "dried amorphous SiO₂, with strained, exposed Si and 1.4 free OH per nm²", "note": "1s of C in iPrOH, bonded to H, O and 2 C; counted from free iPrOH's C bonded to H, O and 2 C; its sort is unchecked against measurements", "r²SCAN": 1.37, "HSE06": 1.44, "PBEsol": 1.27}], "agreement": {"margin": 0.1, "all methods": {"on_each_member's_sign": {"agree": 2, "disagree": 0}, "on_each_pair's_order": {"agree": 1, "disagree": 0}}, "HSE06 against r²SCAN": {"on_each_member's_sign": {"agree": 2, "disagree": 0}, "on_each_pair's_order": {"agree": 1, "disagree": 0}, "mean_difference": 0.035, "mean_absolute_difference_as_percent_of_the_mean_size": 4.5, "mean_absolute_difference_in_changes_between_members_as_percent_of_their_mean_size": 4.5}, "PBEsol against r²SCAN": {"on_each_member's_sign": {"agree": 2, "disagree": 0}, "on_each_pair's_order": {"agree": 1, "disagree": 0}, "mean_difference": -0.085, "mean_absolute_difference_as_percent_of_the_mean_size": 10.9, "mean_absolute_difference_in_changes_between_members_as_percent_of_their_mean_size": 1.9}}}, {"quantity": "shift from free iPrOH's C bonded to 3 H and C, in eV", "methods_and_checks": ["Plane-wave PAW DFT in VASP 6.6.1, as the difference of total energies with and without a core hole, corrected on a surface for the hole's periodic images. Each functional takes the same structure, which r²SCAN+rVV10 in our DFT code relaxed, mostly from a learned potential's proposal. Each element's binding energies are tied to one measured line, so the functionals' agreement on their size shows little, and it's their changes between members that test them. The runs have a frozen core, and on our test molecules r²SCAN's 2p shifts of Al, Si, P and S were on average 6 to 7% larger than all-electron PySCF's, by up to 0.6 eV, and some metals' were off by as large a share or more. A small shift whose initial- and final-state parts nearly cancel can be off by a larger one. A member with unlike atoms of an element gives the sort that its note names. Unless the quantity names an element, that atom can be of another element from one member to the next, as the one that binds comes first. Outside metals each face has its own zero, its vacuum level, so a change of binding energy between faces includes that of their potentials, and spectra wouldn't show it as it stands. Members can differ in their site and coverage, and their own records have the known errors."], "members": [{"member": "amorphous SiO₂ with 4.1 OH per nm²", "note": "1s of C in iPrOH (which has no bond to the surface), bonded to 3 H and C; counted from free iPrOH's C bonded to 3 H and C (the one at 290.73 eV in r²SCAN, 1.52 Å from its heavy neighbour); its sort is unchecked against measurements. Of its like atoms that share a line, only the one with the hole gives the shift. They differ in the gas, so a step to another member can include a change of atom.", "r²SCAN": -0.61, "HSE06": -0.61, "PBEsol": -0.68}, {"member": "dried amorphous SiO₂, with strained, exposed Si and 1.4 free OH per nm²", "note": "1s of C in iPrOH, bonded to 3 H and C; the mean of 1 at 0.59 and 1 at 1.33 in r²SCAN; counted from free iPrOH's C bonded to 3 H and C (the mean of 2 such atoms, at 290.64 eV in r²SCAN, which lie from 290.56 to 290.73); its sort is unchecked against measurements", "r²SCAN": 0.96, "HSE06": 0.98, "PBEsol": 0.88}], "agreement": {"margin": 0.1, "all methods": {"on_each_member's_sign": {"agree": 2, "disagree": 0}, "on_each_pair's_order": {"agree": 1, "disagree": 0}}, "HSE06 against r²SCAN": {"on_each_member's_sign": {"agree": 2, "disagree": 0}, "on_each_pair's_order": {"agree": 1, "disagree": 0}, "mean_difference": 0.01, "mean_absolute_difference_as_percent_of_the_mean_size": 1.3, "mean_absolute_difference_in_changes_between_members_as_percent_of_their_mean_size": 1.3}, "PBEsol against r²SCAN": {"on_each_member's_sign": {"agree": 2, "disagree": 0}, "on_each_pair's_order": {"agree": 1, "disagree": 0}, "mean_difference": -0.075, "mean_absolute_difference_as_percent_of_the_mean_size": 9.6, "mean_absolute_difference_in_changes_between_members_as_percent_of_their_mean_size": 0.6}}}]}